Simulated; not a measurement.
{"material": "amorphous Y₀.₇Al₀.₃O₁.₀₉N₀.₂₇ on GaSb", "family": "amorphous insulators on silicon, germanium and other cubic channels", "design": {"channel": "GaSb", "host": "Y", "guest": "Al", "share": 0.3, "nitrogen": 0.2}, "what": "one cell of amorphous Y₀.₇Al₀.₃O₁.₀₉N₀.₂₇", "formula": "Al13Y31N12O48", "method": "Quenched from the melt with the learned potential PET-MAD, which also gave the vibrations, and relaxed with its cell in r²SCAN (our DFT code). The gap with vibrations is from one snapshot, so its difference from the gap at rest is noisy. A gap is at Γ. It passes over one filled level for every 20 anions, and up to as many empty ones that are spread over fewer than ten atoms. The optical permittivity is from r²SCAN in VASP.", "check_against_measurements": {"summary": "This method failed its check, against internal photoemission from one group on 12 channels and photoemission from seven groups on silicon. Between channels, a change in the insulator's conduction edge over the channel's valence edge was 0.68 eV off (root mean square), where 0.5 was allowed and predicting no change gives 0.70. A change of insulator was 0.69 eV off for electrons, against 0.64, and 0.87 for holes, against 0.92. Without silica, both were about twice as far off as predicting no change. Against internal photoemission, the conduction edges of insulators other than silica lay 0.5 eV too low on silicon, on average, and 0.5 eV too high on germanium. Barriers for holes were 0.7 eV too high on average, and Al₂O₃'s and HfO₂'s on silicon 0.9 to 2.3 eV too high. Nine of the alloy channels weren't compared, SiGe among them. The channel's gap, which the barrier for electrons subtracts, is unchecked, as are the density, the permittivity and the bonds.", "properties": {}}, "caveats": ["By our own rule, a cell is partly crystallised if its cations' strongest Bragg peak is over half a perfect crystal's. Glassy ones have 0.15 to 0.4 of it, and some lie between.", "The hybrid's gaps of these glasses can miss those of real films by about 2 eV either way. Silica's is 9.9 eV against a measured 8.9 (Afanas'ev and Stesmans, 2000)."], "quench_ps": 13.8, "partly_crystallised": false, "density_g_cm3": 4.243, "optical_permittivity_zz": 3.802, "gap_ev": {"r2scan": 2.61, "hse06": 3.362, "dielectric_dependent_pbe0": 4.178, "dielectric_dependent_pbe0_with_vibrations": 4.087}, "cations": {"Al": {"anions_around": 4.077, "median_bond_angstrom": 1.802}, "Y": {"anions_around": 5.903, "median_bond_angstrom": 2.31}}, "largest_force_left_ev_angstrom": 0.028, "structure_from_learned_potential": {"lattice_angstrom": [[11.716, 0.0, 0.0], [0.0, 11.716, 0.0], [0.0, 0.0, 11.716]], "sites_fractional": [["O", 0.3529, 0.7107, 0.2825], ["Al", 0.7709, 0.2478, 0.2198], ["Y", 0.6669, 0.4887, 0.2833], ["Al", 0.8214, 0.9741, 0.2698], ["O", 0.6245, 0.623, 0.1613], ["O", 0.1637, 0.8849, 0.2987], ["Y", 0.0791, 0.2007, 0.5348], ["Al", 0.3708, 0.3772, 0.2077], ["Al", 0.0153, 0.2028, 0.2321], ["Y", 0.324, 0.9602, 0.5566], ["O", 0.7715, 0.3735, 0.8971], ["N", 0.735, 0.107, 0.2718], ["Y", 0.6163, 0.0698, 0.6883], ["Y", 0.3127, 0.4125, 0.962], ["O", 0.9865, 0.1465, 0.3722], ["O", 0.1013, 0.5464, 0.2963], ["O", 0.4176, 0.2892, 0.0969], ["O", 0.8813, 0.5717, 0.5269], ["Y", 0.1704, 0.4621, 0.624], ["O", 0.4639, 0.303, 0.8645], ["Y", 0.4608, 0.1264, 0.9993], ["Al", 0.4152, 0.7611, 0.4107], ["O", 0.6173, 0.4614, 0.4663], ["O", 0.495, 0.6616, 0.4856], ["N", 0.4259, 0.0703, 0.6649], ["Y", 0.9301, 0.4562, 0.3795], ["O", 0.0644, 0.3452, 0.241], ["Y", 0.58, 0.9956, 0.3044], ["O", 0.8043, 0.3256, 0.3507], ["Y", 0.0725, 0.519, 0.1037], ["N", 0.4382, 0.3729, 0.6068], ["O", 0.7536, 0.7579, 0.4922], ["Y", 0.2405, 0.7883, 0.9335], ["N", 0.2884, 0.5092, 0.7783], ["Y", 0.8599, 0.5373, 0.8765], ["N", 0.3218, 0.8509, 0.7512], ["O", 0.8423, 0.0082, 0.9423], ["Y", 0.1518, 0.1014, 0.9733], ["O", 0.4863, 0.5066, 0.9703], ["Y", 0.6445, 0.7964, 0.8049], ["N", 0.8323, 0.5989, 0.295], ["Y", 0.1755, 0.6981, 0.3743], ["Y", 0.9552, 0.722, 0.6444], ["O", 0.1695, 0.0454, 0.5161], ["Y", 0.8334, 0.1904, 0.9624], ["O", 0.2919, 0.7807, 0.5026], ["Al", 0.1629, 0.4102, 0.3365], ["O", 0.7124, 0.8827, 0.2138], ["O", 0.0001, 0.7485, 0.4458], ["Al", 0.0897, 0.9514, 0.1779], ["O", 0.477, 0.4688, 0.2614], ["N", 0.1549, 0.6161, 0.969], ["Y", 0.3328, 0.8861, 0.1815], ["N", 0.0178, 0.4492, 0.7925], ["O", 0.7119, 0.785, 0.9742], ["O", 0.6767, 0.2387, 0.5784], ["O", 0.9502, 0.9236, 0.2214], ["O", 0.8439, 0.9596, 0.4252], ["O", 0.5342, 0.657, 0.7186], ["Al", 0.4, 0.9801, 0.8012], ["O", 0.9036, 0.5838, 0.0457], ["O", 0.1198, 0.6478, 0.6976], ["O", 0.7995, 0.6622, 0.7453], ["O", 0.6856, 0.3536, 0.1604], ["O", 0.0003, 0.1768, 0.8517], ["Y", 0.8916, 0.0189, 0.7521], ["Y", 0.0308, 0.94, 0.4419], ["Y", 0.6767, 0.9638, 0.0185], ["Y", 0.7808, 0.7084, 0.1344], ["N", 0.1787, 0.9183, 0.0556], ["O", 0.65, 0.1682, 0.0113], ["Al", 0.7427, 0.9041, 0.5302], ["Y", 0.4451, 0.6158, 0.1246], ["O", 0.2524, 0.557, 0.4884], ["Al", 0.0792, 0.3056, 0.8226], ["O", 0.1041, 0.1054, 0.1633], ["Al", 0.139, 0.5618, 0.8277], ["O", 0.1639, 0.2775, 0.6926], ["O", 0.7584, 0.1579, 0.7831], ["O", 0.6626, 0.4402, 0.6877], ["Al", 0.863, 0.6836, 0.4178], ["Y", 0.6697, 0.6086, 0.587], ["O", 0.6426, 0.0125, 0.4897], ["Y", 0.3373, 0.6908, 0.663], ["N", 0.3147, 0.0912, 0.8843], ["Y", 0.7928, 0.1544, 0.4515], ["O", 0.9129, 0.1795, 0.6067], ["O", 0.2809, 0.4759, 0.1343], ["O", 0.4341, 0.9072, 0.384], ["O", 0.2991, 0.3532, 0.3376], ["Y", 0.4842, 0.4803, 0.7727], ["O", 0.0903, 0.3784, 0.4683], ["O", 0.3814, 0.7705, 0.0483], ["O", 0.9875, 0.9035, 0.6314], ["Y", 0.806, 0.3098, 0.7079], ["Y", 0.4179, 0.481, 0.4455], ["Al", 0.5902, 0.3596, 0.5763], ["N", 0.549, 0.9697, 0.8666], ["N", 0.7394, 0.9183, 0.6844], ["O", 0.1634, 0.3031, 0.9484], ["Y", 0.351, 0.2269, 0.7306], ["O", 0.897, 0.227, 0.1388], ["O", 0.4796, 0.0047, 0.146], ["Y", 0.6036, 0.3564, 0.9984]]}, "structure_after_r2scan": {"lattice_angstrom": [[11.564, 0.107, 0.292], [0.107, 11.782, 0.215], [0.292, 0.215, 11.625]], "sites_fractional": [["O", 0.359, 0.7098, 0.286], ["Al", 0.7848, 0.2541, 0.2183], ["Y", 0.68, 0.4872, 0.2801], ["Al", 0.8226, 0.9769, 0.2658], ["O", 0.6231, 0.6309, 0.1739], ["O", 0.166, 0.8838, 0.2942], ["Y", 0.0938, 0.2075, 0.5244], ["Al", 0.3838, 0.3622, 0.2249], ["Al", 0.0285, 0.2062, 0.2239], ["Y", 0.3321, 0.9624, 0.5575], ["O", 0.7646, 0.3634, 0.8958], ["N", 0.7434, 0.1143, 0.2695], ["Y", 0.6148, 0.0697, 0.6844], ["Y", 0.2904, 0.4228, 0.9812], ["O", 0.9983, 0.1498, 0.3678], ["O", 0.1025, 0.5538, 0.301], ["O", 0.4241, 0.2774, 0.112], ["O", 0.8807, 0.573, 0.5251], ["Y", 0.1535, 0.4693, 0.6268], ["O", 0.4567, 0.2992, 0.8717], ["Y", 0.4501, 0.1286, 0.9929], ["Al", 0.4152, 0.7635, 0.4118], ["O", 0.6241, 0.4674, 0.4644], ["O", 0.4886, 0.6626, 0.4943], ["N", 0.4238, 0.076, 0.6632], ["Y", 0.9375, 0.4546, 0.3894], ["O", 0.0689, 0.351, 0.2335], ["Y", 0.5769, 0.0122, 0.299], ["O", 0.8119, 0.3291, 0.3468], ["Y", 0.0309, 0.5355, 0.1224], ["N", 0.4434, 0.3758, 0.6128], ["O", 0.7533, 0.7595, 0.4827], ["Y", 0.2433, 0.7726, 0.9336], ["N", 0.2802, 0.5147, 0.7807], ["Y", 0.8434, 0.5304, 0.8689], ["N", 0.3294, 0.8469, 0.7527], ["O", 0.8439, 0.0042, 0.9422], ["Y", 0.1434, 0.0904, 0.9637], ["O", 0.4743, 0.4999, 0.9801], ["Y", 0.6322, 0.795, 0.8043], ["N", 0.8543, 0.6025, 0.283], ["Y", 0.1762, 0.6993, 0.3797], ["Y", 0.941, 0.7357, 0.6443], ["O", 0.1815, 0.0499, 0.507], ["Y", 0.8293, 0.1849, 0.9661], ["O", 0.2862, 0.7883, 0.5029], ["Al", 0.1778, 0.4176, 0.3116], ["O", 0.7088, 0.8934, 0.2143], ["O", 0.9999, 0.7553, 0.4487], ["Al", 0.0919, 0.9463, 0.1733], ["O", 0.4891, 0.4559, 0.2656], ["N", 0.154, 0.5925, 0.9847], ["Y", 0.337, 0.88, 0.1737], ["N", 0.0132, 0.447, 0.799], ["O", 0.699, 0.7865, 0.9722], ["O", 0.6821, 0.2403, 0.5773], ["O", 0.9484, 0.9199, 0.2082], ["O", 0.8509, 0.9627, 0.4213], ["O", 0.5294, 0.652, 0.7241], ["Al", 0.397, 0.9789, 0.7997], ["O", 0.8819, 0.5928, 0.0301], ["O", 0.0961, 0.6551, 0.7158], ["O", 0.7849, 0.6612, 0.7424], ["O", 0.7001, 0.3578, 0.1524], ["O", 0.9943, 0.1792, 0.8472], ["Y", 0.8917, 0.0195, 0.751], ["Y", 0.0414, 0.9475, 0.4437], ["Y", 0.6645, 0.9636, 0.0119], ["Y", 0.7762, 0.7214, 0.1314], ["N", 0.1794, 0.9065, 0.0474], ["O", 0.6422, 0.1627, 0.0119], ["Al", 0.7414, 0.904, 0.5225], ["Y", 0.4473, 0.6086, 0.134], ["O", 0.2554, 0.5671, 0.501], ["Al", 0.0782, 0.3041, 0.8225], ["O", 0.1139, 0.1002, 0.1573], ["Al", 0.1273, 0.5598, 0.8366], ["O", 0.1614, 0.2832, 0.6859], ["O", 0.7538, 0.1513, 0.7838], ["O", 0.6668, 0.4393, 0.6874], ["Al", 0.8708, 0.6852, 0.4107], ["Y", 0.668, 0.6106, 0.5873], ["O", 0.6404, 0.0136, 0.4861], ["Y", 0.3384, 0.6875, 0.6602], ["N", 0.3106, 0.0866, 0.8821], ["Y", 0.8018, 0.1543, 0.4495], ["O", 0.9211, 0.1823, 0.6007], ["O", 0.2773, 0.4599, 0.1707], ["O", 0.4411, 0.907, 0.3816], ["O", 0.3044, 0.3424, 0.3574], ["Y", 0.4768, 0.4751, 0.7792], ["O", 0.0978, 0.3874, 0.4628], ["O", 0.3835, 0.7588, 0.0456], ["O", 0.9978, 0.9102, 0.6318], ["Y", 0.8073, 0.3028, 0.7089], ["Y", 0.419, 0.4803, 0.4518], ["Al", 0.5975, 0.3637, 0.5781], ["N", 0.5455, 0.9711, 0.862], ["N", 0.7447, 0.9138, 0.6787], ["O", 0.1747, 0.2899, 0.9347], ["Y", 0.3456, 0.231, 0.7357], ["O", 0.9119, 0.2313, 0.1304], ["O", 0.4808, 0.9998, 0.1383], ["Y", 0.5936, 0.3469, 0.0079]]}, "run_times": ["r²SCAN and HSE06 on the channel's crystal in our DFT code (8 atoms): 64 s on 16 vCPUs (AMD EPYC).", "melt, quench and vibrations of the glass with PET-MAD, 6 runs (104 atoms): 1,314 to 2,002 s each on 4 vCPUs (AMD EPYC, Intel Xeon).", "r²SCAN relaxation of the glass in our DFT code, 6 runs (104 atoms): 103 to 409 s each on 16 vCPUs (AMD EPYC, Intel Xeon).", "levels of the glass in our DFT code, once with HSE06 and twice with dielectric-dependent PBE0, 6 runs (104 atoms): 169 to 601 s each on 16 vCPUs (AMD EPYC, Intel Xeon).", "melt and quench of the insulator on the channel with PET-MAD, 10 runs (262 atoms): 1,198 to 1,635 s each on 16 vCPUs (AMD EPYC).", "r²SCAN relaxation of the stack in our DFT code, 10 runs (262 atoms): 307 to 799 s each on 16 vCPUs (AMD EPYC, Intel Xeon)."]}